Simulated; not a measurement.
{"material": "amorphous Zr₀.₉Ti₀.₁O₁.₂₂N₀.₅₂ on GaN", "family": "amorphous insulators on GaN and silicon carbide", "design": {"channel": "GaN", "host": "Zr", "guest": "Ti", "share": 0.1, "nitrogen": 0.3}, "what": "one periodic stack of amorphous Zr₀.₉Ti₀.₁O₁.₂₂N₀.₅₂ and GaN(0001), with two interfaces", "formula": "Ga120Ti4Zr36H18N144O53", "method": "Quenched from the melt with the learned potential PET-MAD, and partly relaxed in r²SCAN with the channel's inner planes held. The barriers use this stack's line-up, HSE06 edges for the channel, and dielectric-dependent PBE0 edges for the vibrating glass. The channel is two mirrored halves, whose backs are capped with hydrogen and face each other across a gap.", "check_against_measurements": {"summary": "Barriers for holes were compared with 18 photoemission values from three groups, mostly of simple oxides on GaN. A change of insulator within one group's values was 0.63 eV off, against 1.03 eV for predicting no change, but among the metal oxides alone it was hardly better than predicting no change. Barriers for electrons failed the same check (1.6 eV off, no better than no change), and oxynitrides, the interface's own dipole and the other properties are unchecked.", "properties": {"barrier for holes": {"bar": "missed, with an error in a change of 0.63 eV, where 0.5 was allowed and predicting no change gives 1.03", "least_change_taken_as_resolved": "0.65 eV"}}, "failed": {"barrier for electrons": "an error in a change of 1.63 eV, against a bar of 0.50 and 1.60 for predicting no change"}}, "known_limit": "Against 12 measured cases on GaN and SiC, ten of this method's conduction edges were within about 0.8 eV, as often high as low. MgO's was about 3 eV too low, and that of an oxide of Al and Ti 1.5 eV too high. So a change in the barrier for electrons between insulators was no better than predicting none.", "caveats": ["By our own rule, a cell is partly crystallised if its cations' strongest Bragg peak is over half a perfect crystal's. Glassy ones have 0.15 to 0.4 of it, and some lie between.", "The hybrid's gaps of these glasses can miss those of real films by about 2 eV either way. Silica's is 9.9 eV against a measured 8.9 (Afanas'ev and Stesmans, 2000), and MgO's barriers on GaN are 2.3 eV for holes and 0.1 for electrons, against a measured 1.2 and 2.8 (Supardan and colleagues, 2019)."], "against_photoemission": "This very pair wasn't compared. In the check's ZrO₂ on GaN, the insulator's conduction edge over the channel's valence edge is 0.32 eV below one group's measured value, and the barrier for holes is 0.75 eV above one group's measured value. Nitrogen moves the valence edge, and this design may miss by another amount.", "quench_ps": 13.8, "partly_crystallised": false, "strongest_bragg_peak_of_the_cations": 0.282, "barriers_ev": {"electrons": 0.435, "holes": 0.243}, "r2scan_gap_at_one_k_point_ev": 2.146, "largest_force_left_ev_angstrom": 0.118, "structure_from_learned_potential": {"lattice_angstrom": [[9.567, 5.524, 0.0], [-9.567, 5.524, 0.0], [0.0, 0.0, 45.158]], "sites_fractional": [["Ga", 0.0058, 0.5064, 0.6218], ["Ga", 0.1759, 0.8403, 0.6241], ["Ga", 0.0042, 0.0008, 0.6137], ["Ga", 0.1755, 0.3366, 0.6183], ["Ga", 0.3328, 0.6686, 0.6185], ["Ga", 0.3416, 0.168, 0.6222], ["Ga", 0.5036, 0.5049, 0.6253], ["Ga", 0.6679, 0.8408, 0.6224], ["Ga", 0.5034, 0.0023, 0.6207], ["Ga", 0.6732, 0.3332, 0.6221], ["Ga", 0.831, 0.6626, 0.6257], ["Ga", 0.8426, 0.1735, 0.6208], ["N", 0.1672, 0.6721, 0.6065], ["N", 0.3379, 0.0027, 0.6064], ["N", 0.1728, 0.167, 0.6062], ["N", 0.3405, 0.5036, 0.6064], ["N", 0.5016, 0.8356, 0.6065], ["N", 0.5074, 0.3396, 0.6086], ["N", 0.6703, 0.6727, 0.6097], ["N", 0.8382, 0.0041, 0.6069], ["N", 0.6732, 0.1672, 0.6069], ["N", 0.8374, 0.5036, 0.6075], ["N", 0.0005, 0.8303, 0.6096], ["N", 0.0073, 0.339, 0.607], ["Ga", 0.1662, 0.6674, 0.5638], ["Ga", 0.3336, 0.9999, 0.5639], ["Ga", 0.1693, 0.1679, 0.5626], ["Ga", 0.3358, 0.5012, 0.5635], ["Ga", 0.5003, 0.8341, 0.5636], ["Ga", 0.5016, 0.335, 0.5649], ["Ga", 0.667, 0.6669, 0.5654], ["Ga", 0.832, 0.0002, 0.563], ["Ga", 0.667, 0.167, 0.5638], ["Ga", 0.8337, 0.5005, 0.5645], ["Ga", 0.9998, 0.8296, 0.5642], ["Ga", 0.0005, 0.3346, 0.5636], ["N", 0.0, 0.5, 0.5496], ["N", 0.1667, 0.8333, 0.5496], ["N", 0.0, 0.0, 0.5496], ["N", 0.1667, 0.3333, 0.5496], ["N", 0.3333, 0.6667, 0.5496], ["N", 0.3333, 0.1667, 0.5496], ["N", 0.5, 0.5, 0.5496], ["N", 0.6667, 0.8333, 0.5496], ["N", 0.5, 0.0, 0.5496], ["N", 0.6667, 0.3333, 0.5496], ["N", 0.8333, 0.6667, 0.5496], ["N", 0.8333, 0.1667, 0.5496], ["Ga", 0.0, 0.5, 0.5063], ["Ga", 0.1667, 0.8333, 0.5063], ["Ga", 0.0, 0.0, 0.5063], ["Ga", 0.1667, 0.3333, 0.5063], ["Ga", 0.3333, 0.6667, 0.5063], ["Ga", 0.3333, 0.1667, 0.5063], ["Ga", 0.5, 0.5, 0.5063], ["Ga", 0.6667, 0.8333, 0.5063], ["Ga", 0.5, 0.0, 0.5063], ["Ga", 0.6667, 0.3333, 0.5063], ["Ga", 0.8333, 0.6667, 0.5063], ["Ga", 0.8333, 0.1667, 0.5063], ["N", 0.1667, 0.6667, 0.4921], ["N", 0.3333, 1.0, 0.4921], ["N", 0.1667, 0.1667, 0.4921], ["N", 0.3333, 0.5, 0.4921], ["N", 0.5, 0.8333, 0.4921], ["N", 0.5, 0.3333, 0.4921], ["N", 0.6667, 0.6667, 0.4921], ["N", 0.8333, 1.0, 0.4921], ["N", 0.6667, 0.1667, 0.4921], ["N", 0.8333, 0.5, 0.4921], ["N", 0.0, 0.8333, 0.4921], ["N", 1.0, 0.3333, 0.4921], ["Ga", 0.1667, 0.6667, 0.4488], ["Ga", 0.3333, 1.0, 0.4488], ["Ga", 0.1667, 0.1667, 0.4488], ["Ga", 0.3333, 0.5, 0.4488], ["Ga", 0.5, 0.8333, 0.4488], ["Ga", 0.5, 0.3333, 0.4488], ["Ga", 0.6667, 0.6667, 0.4488], ["Ga", 0.8333, 1.0, 0.4488], ["Ga", 0.6667, 0.1667, 0.4488], ["Ga", 0.8333, 0.5, 0.4488], ["Ga", 0.0, 0.8333, 0.4488], ["Ga", 1.0, 0.3333, 0.4488], ["N", 0.0, 0.5, 0.4346], ["N", 0.1667, 0.8333, 0.4346], ["N", 0.0, 0.0, 0.4346], ["N", 0.1667, 0.3333, 0.4346], ["N", 0.3333, 0.6667, 0.4346], ["N", 0.3333, 0.1667, 0.4346], ["N", 0.5, 0.5, 0.4346], ["N", 0.6667, 0.8333, 0.4346], ["N", 0.5, 0.0, 0.4346], ["N", 0.6667, 0.3333, 0.4346], ["N", 0.8333, 0.6667, 0.4346], ["N", 0.8333, 0.1667, 0.4346], ["Ga", 0.0, 0.5, 0.3913], ["Ga", 0.1667, 0.8333, 0.3913], ["Ga", 0.0, 0.0, 0.3913], ["Ga", 0.1667, 0.3333, 0.3913], ["Ga", 0.3333, 0.6667, 0.3913], ["Ga", 0.3333, 0.1667, 0.3913], ["Ga", 0.5, 0.5, 0.3913], ["Ga", 0.6667, 0.8333, 0.3913], ["Ga", 0.5, 0.0, 0.3913], ["Ga", 0.6667, 0.3333, 0.3913], ["Ga", 0.8333, 0.6667, 0.3913], ["Ga", 0.8333, 0.1667, 0.3913], ["N", 0.1667, 0.6667, 0.3771], ["N", 0.3333, 1.0, 0.3771], ["N", 0.1667, 0.1667, 0.3771], ["N", 0.3333, 0.5, 0.3771], ["N", 0.5, 0.8333, 0.3771], ["N", 0.5, 0.3333, 0.3771], ["N", 0.6667, 0.6667, 0.3771], ["N", 0.8333, 1.0, 0.3771], ["N", 0.6667, 0.1667, 0.3771], ["N", 0.8333, 0.5, 0.3771], ["N", 0.0, 0.8333, 0.3771], ["N", 1.0, 0.3333, 0.3771], ["H", 0.3333, 1.0, 0.3545], ["H", 0.1667, 0.1667, 0.3545], ["H", 0.3333, 0.5, 0.3545], ["H", 0.5, 0.8333, 0.3545], ["H", 0.6667, 0.6667, 0.3545], ["H", 0.6667, 0.1667, 0.3545], ["H", 0.8333, 0.5, 0.3545], ["H", 0.0, 0.8333, 0.3545], ["H", 1.0, 0.3333, 0.3545], ["Ga", 0.0047, 0.5015, 0.0018], ["Ga", 0.1636, 0.8385, 0.9991], ["Ga", 0.0019, 0.0048, 0.0036], ["Ga", 0.1649, 0.3327, 1.0], ["Ga", 0.3322, 0.6713, 0.0006], ["Ga", 0.3319, 0.167, 0.9998], ["Ga", 0.4983, 0.4959, 0.001], ["Ga", 0.6647, 0.8344, 0.9995], ["Ga", 0.4969, 0.0022, 0.0009], ["Ga", 0.6612, 0.3282, 0.9975], ["Ga", 0.827, 0.6707, 0.9989], ["Ga", 0.8286, 0.1686, 0.9997], ["N", 0.1662, 0.6724, 0.0144], ["N", 0.3297, 0.0002, 0.0147], ["N", 0.169, 0.1716, 0.0154], ["N", 0.333, 0.5029, 0.0134], ["N", 0.4991, 0.8355, 0.014], ["N", 0.5002, 0.3317, 0.0146], ["N", 0.6625, 0.6663, 0.0145], ["N", 0.8312, 0.0015, 0.0147], ["N", 0.6628, 0.1678, 0.0147], ["N", 0.8317, 0.501, 0.0114], ["N", 0.9954, 0.832, 0.014], ["N", 0.9982, 0.3326, 0.0146], ["Ga", 0.167, 0.6681, 0.0576], ["Ga", 0.3329, 0.0001, 0.0575], ["Ga", 0.1679, 0.168, 0.0581], ["Ga", 0.3335, 0.5004, 0.0572], ["Ga", 0.5004, 0.8338, 0.0574], ["Ga", 0.5005, 0.3327, 0.0574], ["Ga", 0.6665, 0.6668, 0.0575], ["Ga", 0.8325, 0.0003, 0.0576], ["Ga", 0.6663, 0.1672, 0.0575], ["Ga", 0.8322, 0.4997, 0.0564], ["Ga", 0.9995, 0.8323, 0.0575], ["Ga", 0.9997, 0.3325, 0.0576], ["N", 0.0, 0.5, 0.0717], ["N", 0.1667, 0.8333, 0.0717], ["N", 0.0, 0.0, 0.0717], ["N", 0.1667, 0.3333, 0.0717], ["N", 0.3333, 0.6667, 0.0717], ["N", 0.3333, 0.1667, 0.0717], ["N", 0.5, 0.5, 0.0717], ["N", 0.6667, 0.8333, 0.0717], ["N", 0.5, 0.0, 0.0717], ["N", 0.6667, 0.3333, 0.0717], ["N", 0.8333, 0.6667, 0.0717], ["N", 0.8333, 0.1667, 0.0717], ["Ga", 0.0, 0.5, 0.115], ["Ga", 0.1667, 0.8333, 0.115], ["Ga", 0.0, 0.0, 0.115], ["Ga", 0.1667, 0.3333, 0.115], ["Ga", 0.3333, 0.6667, 0.115], ["Ga", 0.3333, 0.1667, 0.115], ["Ga", 0.5, 0.5, 0.115], ["Ga", 0.6667, 0.8333, 0.115], ["Ga", 0.5, 0.0, 0.115], ["Ga", 0.6667, 0.3333, 0.115], ["Ga", 0.8333, 0.6667, 0.115], ["Ga", 0.8333, 0.1667, 0.115], ["N", 0.1667, 0.6667, 0.1292], ["N", 0.3333, 1.0, 0.1292], ["N", 0.1667, 0.1667, 0.1292], ["N", 0.3333, 0.5, 0.1292], ["N", 0.5, 0.8333, 0.1292], ["N", 0.5, 0.3333, 0.1292], ["N", 0.6667, 0.6667, 0.1292], ["N", 0.8333, 1.0, 0.1292], ["N", 0.6667, 0.1667, 0.1292], ["N", 0.8333, 0.5, 0.1292], ["N", 0.0, 0.8333, 0.1292], ["N", 1.0, 0.3333, 0.1292], ["Ga", 0.1667, 0.6667, 0.1725], ["Ga", 0.3333, 1.0, 0.1725], ["Ga", 0.1667, 0.1667, 0.1725], ["Ga", 0.3333, 0.5, 0.1725], ["Ga", 0.5, 0.8333, 0.1725], ["Ga", 0.5, 0.3333, 0.1725], ["Ga", 0.6667, 0.6667, 0.1725], ["Ga", 0.8333, 1.0, 0.1725], ["Ga", 0.6667, 0.1667, 0.1725], ["Ga", 0.8333, 0.5, 0.1725], ["Ga", 0.0, 0.8333, 0.1725], ["Ga", 1.0, 0.3333, 0.1725], ["N", 0.0, 0.5, 0.1867], ["N", 0.1667, 0.8333, 0.1867], ["N", 0.0, 0.0, 0.1867], ["N", 0.1667, 0.3333, 0.1867], ["N", 0.3333, 0.6667, 0.1867], ["N", 0.3333, 0.1667, 0.1867], ["N", 0.5, 0.5, 0.1867], ["N", 0.6667, 0.8333, 0.1867], ["N", 0.5, 0.0, 0.1867], ["N", 0.6667, 0.3333, 0.1867], ["N", 0.8333, 0.6667, 0.1867], ["N", 0.8333, 0.1667, 0.1867], ["Ga", 0.0, 0.5, 0.2301], ["Ga", 0.1667, 0.8333, 0.2301], ["Ga", 0.0, 0.0, 0.2301], ["Ga", 0.1667, 0.3333, 0.2301], ["Ga", 0.3333, 0.6667, 0.2301], ["Ga", 0.3333, 0.1667, 0.2301], ["Ga", 0.5, 0.5, 0.2301], ["Ga", 0.6667, 0.8333, 0.2301], ["Ga", 0.5, 0.0, 0.2301], ["Ga", 0.6667, 0.3333, 0.2301], ["Ga", 0.8333, 0.6667, 0.2301], ["Ga", 0.8333, 0.1667, 0.2301], ["N", 0.1667, 0.6667, 0.2442], ["N", 0.3333, 1.0, 0.2442], ["N", 0.1667, 0.1667, 0.2442], ["N", 0.3333, 0.5, 0.2442], ["N", 0.5, 0.8333, 0.2442], ["N", 0.5, 0.3333, 0.2442], ["N", 0.6667, 0.6667, 0.2442], ["N", 0.8333, 1.0, 0.2442], ["N", 0.6667, 0.1667, 0.2442], ["N", 0.8333, 0.5, 0.2442], ["N", 0.0, 0.8333, 0.2442], ["N", 1.0, 0.3333, 0.2442], ["H", 0.3333, 1.0, 0.2668], ["H", 0.1667, 0.1667, 0.2668], ["H", 0.3333, 0.5, 0.2668], ["H", 0.5, 0.8333, 0.2668], ["H", 0.6667, 0.6667, 0.2668], ["H", 0.6667, 0.1667, 0.2668], ["H", 0.8333, 0.5, 0.2668], ["H", 0.0, 0.8333, 0.2668], ["H", 1.0, 0.3333, 0.2668], ["Zr", 0.4554, 0.6731, 0.807], ["O", 0.0975, 0.488, 0.8272], ["O", 0.1808, 0.0097, 0.8482], ["N", 0.0172, 0.509, 0.6649], ["Zr", 0.1258, 0.6879, 0.8052], ["Zr", 0.7393, 0.5926, 0.79], ["O", 0.4943, 0.9201, 0.9085], ["O", 0.4813, 0.9981, 0.9596], ["Zr", 0.3592, 0.8102, 0.7525], ["N", 0.4861, 0.509, 0.6678], ["N", 0.4438, 0.603, 0.853], ["O", 0.6768, 0.1641, 0.8108], ["O", 0.5757, 0.4149, 0.7738], ["N", 0.267, 0.8877, 0.786], ["Ti", 0.3291, 0.079, 0.8718], ["O", 0.7701, 0.0662, 0.9034], ["O", 0.9264, 0.2207, 0.8168], ["O", 0.4484, 0.6754, 0.7535], ["N", 0.3476, 0.1654, 0.6635], ["Zr", 0.4797, 0.3126, 0.9321], ["O", 0.9191, 0.5258, 0.9037], ["O", 0.1633, 0.3522, 0.9594], ["N", 0.9673, 0.7534, 0.7936], ["O", 0.907, 0.9908, 0.8346], ["O", 0.1695, 0.8658, 0.9578], ["O", 0.4364, 0.4661, 0.7218], ["N", 0.7659, 0.6886, 0.7463], ["Zr", 0.1673, 0.6952, 0.6903], ["N", 0.2011, 0.8585, 0.6654], ["Zr", 0.6754, 0.8187, 0.7503], ["Zr", 0.315, 0.8434, 0.9329], ["O", 0.5667, 0.2192, 0.8997], ["O", 0.1521, 0.2616, 0.7155], ["N", 0.6735, 0.826, 0.9577], ["Zr", 0.6432, 0.1193, 0.9306], ["O", 0.8399, 0.9932, 0.7738], ["O", 0.7873, 0.0029, 0.7204], ["Zr", 0.1679, 0.0472, 0.9314], ["O", 0.2543, 0.9564, 0.9047], ["N", 0.5874, 0.4899, 0.894], ["O", 0.9655, 0.9883, 0.9058], ["O", 0.0166, 0.0223, 0.9628], ["O", 0.6594, 0.7277, 0.7975], ["Zr", 0.656, 0.5843, 0.7], ["Zr", 0.1865, 0.5006, 0.9341], ["Ti", 0.8387, 0.4795, 0.6825], ["O", 0.6234, 0.4936, 0.8309], ["N", 0.2069, 0.528, 0.7132], ["Ti", 0.8477, 0.339, 0.8152], ["O", 0.6883, 0.4237, 0.7144], ["O", 0.313, 0.6602, 0.659], ["O", 0.1936, 0.6168, 0.7691], ["N", 0.6645, 0.3208, 0.9537], ["O", 0.8737, 0.1834, 0.6627], ["O", 0.8224, 0.7508, 0.8581], ["Zr", 0.4533, 0.9957, 0.8113], ["O", 0.4533, 0.1565, 0.7825], ["Zr", 0.4208, 0.3154, 0.806], ["Zr", 0.9775, 0.1185, 0.7403], ["Zr", 0.3674, 0.0227, 0.6891], ["N", 0.0501, 0.9832, 0.7411], ["Zr", 0.847, 0.5055, 0.9437], ["O", 0.6676, 0.8968, 0.6608], ["O", 0.9115, 0.2994, 0.7191], ["O", 0.3404, 0.7556, 0.8262], ["N", 0.3443, 0.4679, 0.7934], ["O", 0.6316, 0.9154, 0.845], ["O", 0.0669, 0.7109, 0.8473], ["N", 0.9875, 0.6125, 0.7202], ["N", 0.3272, 0.1712, 0.9584], ["Zr", 0.4152, 0.6411, 0.6925], ["Zr", 0.5675, 0.2576, 0.7409], ["O", 0.2595, 0.3064, 0.841], ["Zr", 0.9999, 0.4691, 0.747], ["Zr", 0.7555, 0.0228, 0.8097], ["Zr", 0.5949, 0.6535, 0.9323], ["O", 0.3801, 0.5412, 0.9182], ["O", 0.0772, 0.3201, 0.7663], ["Zr", 0.2508, 0.0512, 0.7584], ["O", 0.4652, 0.2231, 0.8422], ["N", 0.3754, 0.181, 0.7241], ["Zr", 0.6407, 0.3631, 0.8658], ["O", 0.4161, 0.9739, 0.8566], ["O", 0.5113, 0.4791, 0.9598], ["Zr", 0.8447, 0.0055, 0.9419], ["N", 0.8023, 0.1503, 0.9587], ["O", 0.5199, 0.0283, 0.6617], ["N", 0.637, 0.7687, 0.8928], ["N", 0.3059, 0.2207, 0.8991], ["Zr", 0.0435, 0.5401, 0.8702], ["O", 0.2411, 0.6898, 0.8979], ["O", 0.6174, 0.7436, 0.708], ["Zr", 0.2842, 0.4538, 0.7478], ["Zr", 0.9784, 0.7736, 0.7449], ["Zr", 0.6944, 0.0543, 0.6855], ["Zr", 0.143, 0.3351, 0.8113], ["Zr", 0.9929, 0.8596, 0.8337], ["O", 0.3993, 0.8159, 0.7075], ["Zr", 0.8089, 0.9429, 0.8759], ["O", 0.1324, 0.4147, 0.8903], ["O", 0.2321, 0.8812, 0.7286], ["O", 0.0191, 0.5105, 0.9599], ["Zr", 0.314, 0.4041, 0.8812], ["O", 0.72, 0.3263, 0.6614], ["O", 0.3087, 0.6823, 0.959], ["Ti", 0.6225, 0.6291, 0.8649], ["O", 0.8074, 0.6545, 0.9565], ["O", 0.1859, 0.3227, 0.6594], ["N", 0.8058, 0.6196, 0.6682], ["N", 0.8332, 0.403, 0.8518], ["Zr", 0.4484, 0.7999, 0.8716], ["N", 0.8813, 0.4687, 0.7837], ["O", 0.5783, 0.1055, 0.7187], ["Zr", 0.0533, 0.3562, 0.6843], ["N", 0.5411, 0.9022, 0.7829], ["O", 0.2281, 0.1897, 0.7869], ["Zr", 0.3311, 0.305, 0.6879]]}, "structure_after_r2scan": {"lattice_angstrom": [[9.567, 5.524, 0.0], [-9.567, 5.524, 0.0], [0.0, 0.0, 45.158]], "sites_fractional": [["Ga", 0.0046, 0.5044, 0.6221], ["Ga", 0.1753, 0.8384, 0.6243], ["Ga", 0.0032, 0.9995, 0.6143], ["Ga", 0.1735, 0.3342, 0.6185], ["Ga", 0.3315, 0.6664, 0.6191], ["Ga", 0.3404, 0.1661, 0.6222], ["Ga", 0.5016, 0.5026, 0.6253], ["Ga", 0.6662, 0.8379, 0.6222], ["Ga", 0.5021, 0.0006, 0.6206], ["Ga", 0.6717, 0.3314, 0.6217], ["Ga", 0.8294, 0.6605, 0.6256], ["Ga", 0.84, 0.1708, 0.621], ["N", 0.1665, 0.67, 0.6066], ["N", 0.337, 0.0012, 0.6063], ["N", 0.1717, 0.1654, 0.6062], ["N", 0.3383, 0.5015, 0.6065], ["N", 0.4998, 0.8335, 0.6066], ["N", 0.5061, 0.3379, 0.6084], ["N", 0.6689, 0.6704, 0.6094], ["N", 0.837, 0.0023, 0.6069], ["N", 0.6718, 0.1655, 0.6067], ["N", 0.8366, 0.5019, 0.6074], ["N", 0.9997, 0.8291, 0.6095], ["N", 0.0055, 0.3366, 0.6071], ["Ga", 0.1662, 0.6672, 0.564], ["Ga", 0.3336, 0.9999, 0.564], ["Ga", 0.1692, 0.1677, 0.5628], ["Ga", 0.3355, 0.501, 0.5637], ["Ga", 0.4999, 0.8338, 0.5637], ["Ga", 0.5014, 0.3349, 0.565], ["Ga", 0.6668, 0.6665, 0.5654], ["Ga", 0.8319, 0.0002, 0.5632], ["Ga", 0.6669, 0.1668, 0.5638], ["Ga", 0.8338, 0.5004, 0.5646], ["Ga", 0.9997, 0.8295, 0.5644], ["Ga", 0.0004, 0.3345, 0.5639], ["N", 0.0, 0.5, 0.5496], ["N", 0.1667, 0.8333, 0.5496], ["N", 0.0, 0.0, 0.5496], ["N", 0.1667, 0.3333, 0.5496], ["N", 0.3333, 0.6667, 0.5496], ["N", 0.3333, 0.1667, 0.5496], ["N", 0.5, 0.5, 0.5496], ["N", 0.6667, 0.8333, 0.5496], ["N", 0.5, 0.0, 0.5496], ["N", 0.6667, 0.3333, 0.5496], ["N", 0.8333, 0.6667, 0.5496], ["N", 0.8333, 0.1667, 0.5496], ["Ga", 0.0, 0.5, 0.5063], ["Ga", 0.1667, 0.8333, 0.5063], ["Ga", 0.0, 0.0, 0.5063], ["Ga", 0.1667, 0.3333, 0.5063], ["Ga", 0.3333, 0.6667, 0.5063], ["Ga", 0.3333, 0.1667, 0.5063], ["Ga", 0.5, 0.5, 0.5063], ["Ga", 0.6667, 0.8333, 0.5063], ["Ga", 0.5, 0.0, 0.5063], ["Ga", 0.6667, 0.3333, 0.5063], ["Ga", 0.8333, 0.6667, 0.5063], ["Ga", 0.8333, 0.1667, 0.5063], ["N", 0.1667, 0.6667, 0.4921], ["N", 0.3333, 1.0, 0.4921], ["N", 0.1667, 0.1667, 0.4921], ["N", 0.3333, 0.5, 0.4921], ["N", 0.5, 0.8333, 0.4921], ["N", 0.5, 0.3333, 0.4921], ["N", 0.6667, 0.6667, 0.4921], ["N", 0.8333, 1.0, 0.4921], ["N", 0.6667, 0.1667, 0.4921], ["N", 0.8333, 0.5, 0.4921], ["N", 0.0, 0.8333, 0.4921], ["N", 1.0, 0.3333, 0.4921], ["Ga", 0.1667, 0.6667, 0.4488], ["Ga", 0.3333, 1.0, 0.4488], ["Ga", 0.1667, 0.1667, 0.4488], ["Ga", 0.3333, 0.5, 0.4488], ["Ga", 0.5, 0.8333, 0.4488], ["Ga", 0.5, 0.3333, 0.4488], ["Ga", 0.6667, 0.6667, 0.4488], ["Ga", 0.8333, 1.0, 0.4488], ["Ga", 0.6667, 0.1667, 0.4488], ["Ga", 0.8333, 0.5, 0.4488], ["Ga", 0.0, 0.8333, 0.4488], ["Ga", 1.0, 0.3333, 0.4488], ["N", 0.0, 0.5, 0.4346], ["N", 0.1667, 0.8333, 0.4346], ["N", 0.0, 0.0, 0.4346], ["N", 0.1667, 0.3333, 0.4346], ["N", 0.3333, 0.6667, 0.4346], ["N", 0.3333, 0.1667, 0.4346], ["N", 0.5, 0.5, 0.4346], ["N", 0.6667, 0.8333, 0.4346], ["N", 0.5, 0.0, 0.4346], ["N", 0.6667, 0.3333, 0.4346], ["N", 0.8333, 0.6667, 0.4346], ["N", 0.8333, 0.1667, 0.4346], ["Ga", 0.0, 0.5, 0.3913], ["Ga", 0.1667, 0.8333, 0.3913], ["Ga", 0.0, 0.0, 0.3913], ["Ga", 0.1667, 0.3333, 0.3913], ["Ga", 0.3333, 0.6667, 0.3913], ["Ga", 0.3333, 0.1667, 0.3913], ["Ga", 0.5, 0.5, 0.3913], ["Ga", 0.6667, 0.8333, 0.3913], ["Ga", 0.5, 0.0, 0.3913], ["Ga", 0.6667, 0.3333, 0.3913], ["Ga", 0.8333, 0.6667, 0.3913], ["Ga", 0.8333, 0.1667, 0.3913], ["N", 0.1667, 0.6667, 0.3771], ["N", 0.3333, 1.0, 0.3771], ["N", 0.1667, 0.1667, 0.3771], ["N", 0.3333, 0.5, 0.3771], ["N", 0.5, 0.8333, 0.3771], ["N", 0.5, 0.3333, 0.3771], ["N", 0.6667, 0.6667, 0.3771], ["N", 0.8333, 1.0, 0.3771], ["N", 0.6667, 0.1667, 0.3771], ["N", 0.8333, 0.5, 0.3771], ["N", 0.0, 0.8333, 0.3771], ["N", 1.0, 0.3333, 0.3771], ["H", 0.3333, 1.0, 0.3545], ["H", 0.1667, 0.1667, 0.3545], ["H", 0.3333, 0.5, 0.3545], ["H", 0.5, 0.8333, 0.3545], ["H", 0.6667, 0.6667, 0.3545], ["H", 0.6667, 0.1667, 0.3545], ["H", 0.8333, 0.5, 0.3545], ["H", 0.0, 0.8333, 0.3545], ["H", 1.0, 0.3333, 0.3545], ["Ga", 0.0033, 0.4992, 0.0016], ["Ga", 0.1621, 0.8358, 0.9991], ["Ga", 0.0005, 0.0024, 0.0033], ["Ga", 0.1634, 0.3308, 0.9996], ["Ga", 0.3304, 0.6686, 0.0002], ["Ga", 0.3299, 0.1643, 0.9995], ["Ga", 0.4971, 0.4935, 0.0008], ["Ga", 0.6623, 0.8307, 0.9993], ["Ga", 0.4951, 0.9993, 0.0008], ["Ga", 0.6593, 0.3251, 0.9972], ["Ga", 0.8256, 0.6678, 0.9987], ["Ga", 0.8269, 0.1659, 0.9992], ["N", 0.1649, 0.67, 0.0143], ["N", 0.3283, 0.9979, 0.0147], ["N", 0.1675, 0.1695, 0.0152], ["N", 0.3318, 0.5008, 0.0132], ["N", 0.4973, 0.8329, 0.0139], ["N", 0.4986, 0.3293, 0.0144], ["N", 0.6614, 0.6634, 0.0144], ["N", 0.8297, 0.9988, 0.0145], ["N", 0.6613, 0.1651, 0.0146], ["N", 0.8305, 0.4985, 0.0115], ["N", 0.9941, 0.8299, 0.0139], ["N", 0.9968, 0.3304, 0.0144], ["Ga", 0.1668, 0.6679, 0.0575], ["Ga", 0.3328, 0.0, 0.0574], ["Ga", 0.1678, 0.168, 0.0579], ["Ga", 0.3332, 0.5002, 0.0571], ["Ga", 0.5001, 0.8336, 0.0573], ["Ga", 0.5002, 0.3324, 0.0573], ["Ga", 0.6663, 0.6666, 0.0574], ["Ga", 0.8323, 0.0, 0.0574], ["Ga", 0.6661, 0.1669, 0.0573], ["Ga", 0.8321, 0.4994, 0.0564], ["Ga", 0.9993, 0.8321, 0.0574], ["Ga", 0.9995, 0.3322, 0.0574], ["N", 0.0, 0.5, 0.0717], ["N", 0.1667, 0.8333, 0.0717], ["N", 0.0, 0.0, 0.0717], ["N", 0.1667, 0.3333, 0.0717], ["N", 0.3333, 0.6667, 0.0717], ["N", 0.3333, 0.1667, 0.0717], ["N", 0.5, 0.5, 0.0717], ["N", 0.6667, 0.8333, 0.0717], ["N", 0.5, 0.0, 0.0717], ["N", 0.6667, 0.3333, 0.0717], ["N", 0.8333, 0.6667, 0.0717], ["N", 0.8333, 0.1667, 0.0717], ["Ga", 0.0, 0.5, 0.115], ["Ga", 0.1667, 0.8333, 0.115], ["Ga", 0.0, 0.0, 0.115], ["Ga", 0.1667, 0.3333, 0.115], ["Ga", 0.3333, 0.6667, 0.115], ["Ga", 0.3333, 0.1667, 0.115], ["Ga", 0.5, 0.5, 0.115], ["Ga", 0.6667, 0.8333, 0.115], ["Ga", 0.5, 0.0, 0.115], ["Ga", 0.6667, 0.3333, 0.115], ["Ga", 0.8333, 0.6667, 0.115], ["Ga", 0.8333, 0.1667, 0.115], ["N", 0.1667, 0.6667, 0.1292], ["N", 0.3333, 1.0, 0.1292], ["N", 0.1667, 0.1667, 0.1292], ["N", 0.3333, 0.5, 0.1292], ["N", 0.5, 0.8333, 0.1292], ["N", 0.5, 0.3333, 0.1292], ["N", 0.6667, 0.6667, 0.1292], ["N", 0.8333, 1.0, 0.1292], ["N", 0.6667, 0.1667, 0.1292], ["N", 0.8333, 0.5, 0.1292], ["N", 0.0, 0.8333, 0.1292], ["N", 1.0, 0.3333, 0.1292], ["Ga", 0.1667, 0.6667, 0.1725], ["Ga", 0.3333, 1.0, 0.1725], ["Ga", 0.1667, 0.1667, 0.1725], ["Ga", 0.3333, 0.5, 0.1725], ["Ga", 0.5, 0.8333, 0.1725], ["Ga", 0.5, 0.3333, 0.1725], ["Ga", 0.6667, 0.6667, 0.1725], ["Ga", 0.8333, 1.0, 0.1725], ["Ga", 0.6667, 0.1667, 0.1725], ["Ga", 0.8333, 0.5, 0.1725], ["Ga", 0.0, 0.8333, 0.1725], ["Ga", 1.0, 0.3333, 0.1725], ["N", 0.0, 0.5, 0.1867], ["N", 0.1667, 0.8333, 0.1867], ["N", 0.0, 0.0, 0.1867], ["N", 0.1667, 0.3333, 0.1867], ["N", 0.3333, 0.6667, 0.1867], ["N", 0.3333, 0.1667, 0.1867], ["N", 0.5, 0.5, 0.1867], ["N", 0.6667, 0.8333, 0.1867], ["N", 0.5, 0.0, 0.1867], ["N", 0.6667, 0.3333, 0.1867], ["N", 0.8333, 0.6667, 0.1867], ["N", 0.8333, 0.1667, 0.1867], ["Ga", 0.0, 0.5, 0.2301], ["Ga", 0.1667, 0.8333, 0.2301], ["Ga", 0.0, 0.0, 0.2301], ["Ga", 0.1667, 0.3333, 0.2301], ["Ga", 0.3333, 0.6667, 0.2301], ["Ga", 0.3333, 0.1667, 0.2301], ["Ga", 0.5, 0.5, 0.2301], ["Ga", 0.6667, 0.8333, 0.2301], ["Ga", 0.5, 0.0, 0.2301], ["Ga", 0.6667, 0.3333, 0.2301], ["Ga", 0.8333, 0.6667, 0.2301], ["Ga", 0.8333, 0.1667, 0.2301], ["N", 0.1667, 0.6667, 0.2442], ["N", 0.3333, 1.0, 0.2442], ["N", 0.1667, 0.1667, 0.2442], ["N", 0.3333, 0.5, 0.2442], ["N", 0.5, 0.8333, 0.2442], ["N", 0.5, 0.3333, 0.2442], ["N", 0.6667, 0.6667, 0.2442], ["N", 0.8333, 1.0, 0.2442], ["N", 0.6667, 0.1667, 0.2442], ["N", 0.8333, 0.5, 0.2442], ["N", 0.0, 0.8333, 0.2442], ["N", 1.0, 0.3333, 0.2442], ["H", 0.3333, 1.0, 0.2668], ["H", 0.1667, 0.1667, 0.2668], ["H", 0.3333, 0.5, 0.2668], ["H", 0.5, 0.8333, 0.2668], ["H", 0.6667, 0.6667, 0.2668], ["H", 0.6667, 0.1667, 0.2668], ["H", 0.8333, 0.5, 0.2668], ["H", 0.0, 0.8333, 0.2668], ["H", 1.0, 0.3333, 0.2668], ["Zr", 0.45, 0.6643, 0.8068], ["O", 0.0783, 0.475, 0.8252], ["O", 0.1698, 0.9973, 0.8475], ["N", 0.0122, 0.5036, 0.6649], ["Zr", 0.1328, 0.6901, 0.8065], ["Zr", 0.7325, 0.5736, 0.789], ["O", 0.4883, 0.9151, 0.9081], ["O", 0.4778, 0.9926, 0.9596], ["Zr", 0.3538, 0.8044, 0.7525], ["N", 0.4804, 0.503, 0.6675], ["N", 0.4367, 0.5927, 0.8525], ["O", 0.6701, 0.1537, 0.812], ["O", 0.5595, 0.4088, 0.7724], ["N", 0.267, 0.8859, 0.7859], ["Ti", 0.317, 0.0687, 0.8716], ["O", 0.7644, 0.0565, 0.9035], ["O", 0.9183, 0.2084, 0.8155], ["O", 0.4383, 0.6675, 0.7528], ["N", 0.3444, 0.1596, 0.6633], ["Zr", 0.475, 0.3051, 0.9324], ["O", 0.9072, 0.5122, 0.903], ["O", 0.1609, 0.3484, 0.9591], ["N", 0.9623, 0.7396, 0.7932], ["O", 0.8971, 0.9779, 0.8345], ["O", 0.1643, 0.858, 0.9579], ["O", 0.4292, 0.4614, 0.7209], ["N", 0.7607, 0.6802, 0.746], ["Zr", 0.1605, 0.6888, 0.6904], ["N", 0.1987, 0.8527, 0.6653], ["Zr", 0.6694, 0.8087, 0.7506], ["Zr", 0.3107, 0.8374, 0.9329], ["O", 0.5631, 0.2129, 0.8998], ["O", 0.1455, 0.2541, 0.7154], ["N", 0.668, 0.821, 0.9576], ["Zr", 0.6375, 0.1117, 0.9303], ["O", 0.8308, 0.9842, 0.7736], ["O", 0.7821, 0.9946, 0.7203], ["Zr", 0.162, 0.0388, 0.9313], ["O", 0.2456, 0.9465, 0.9045], ["N", 0.5721, 0.4757, 0.893], ["O", 0.958, 0.978, 0.9057], ["O", 0.012, 0.0175, 0.9626], ["O", 0.6506, 0.7137, 0.7966], ["Zr", 0.6499, 0.5786, 0.6997], ["Zr", 0.1819, 0.4955, 0.9335], ["Ti", 0.8333, 0.4761, 0.6823], ["O", 0.6147, 0.4799, 0.8299], ["N", 0.199, 0.5223, 0.7133], ["Ti", 0.8408, 0.3284, 0.8143], ["O", 0.6814, 0.4179, 0.7137], ["O", 0.3088, 0.6531, 0.6593], ["O", 0.1798, 0.6136, 0.7689], ["N", 0.6609, 0.3158, 0.9536], ["O", 0.8656, 0.1774, 0.6627], ["O", 0.8139, 0.7398, 0.8586], ["Zr", 0.4508, 0.9934, 0.8118], ["O", 0.45, 0.1523, 0.7823], ["Zr", 0.4135, 0.3086, 0.8058], ["Zr", 0.9701, 0.1105, 0.7408], ["Zr", 0.3652, 0.0179, 0.6894], ["N", 0.0449, 0.9767, 0.7415], ["Zr", 0.8433, 0.4999, 0.9434], ["O", 0.6631, 0.8876, 0.6607], ["O", 0.9055, 0.2908, 0.719], ["O", 0.3328, 0.7455, 0.8268], ["N", 0.3327, 0.4611, 0.793], ["O", 0.6239, 0.906, 0.8455], ["O", 0.0589, 0.7002, 0.8478], ["N", 0.9798, 0.603, 0.7199], ["N", 0.323, 0.1628, 0.9581], ["Zr", 0.4092, 0.6358, 0.6934], ["Zr", 0.5636, 0.2526, 0.7411], ["O", 0.2528, 0.2978, 0.8407], ["Zr", 0.9863, 0.4587, 0.7473], ["Zr", 0.7469, 0.0111, 0.8099], ["Zr", 0.5878, 0.6474, 0.9325], ["O", 0.3735, 0.5321, 0.9181], ["O", 0.0689, 0.3138, 0.766], ["Zr", 0.2457, 0.0449, 0.7582], ["O", 0.4548, 0.2099, 0.8417], ["N", 0.3713, 0.1748, 0.7238], ["Zr", 0.6314, 0.3504, 0.865], ["O", 0.4064, 0.9632, 0.8565], ["O", 0.507, 0.4729, 0.9597], ["Zr", 0.8402, 0.9999, 0.9418], ["N", 0.7996, 0.1461, 0.9582], ["O", 0.5174, 0.0241, 0.6614], ["N", 0.6269, 0.7574, 0.8928], ["N", 0.2984, 0.2092, 0.8987], ["Zr", 0.0302, 0.5252, 0.8693], ["O", 0.2377, 0.6829, 0.8986], ["O", 0.6118, 0.7371, 0.7081], ["Zr", 0.2756, 0.4431, 0.7474], ["Zr", 0.9725, 0.7666, 0.745], ["Zr", 0.6879, 0.0434, 0.6856], ["Zr", 0.1343, 0.3241, 0.811], ["Zr", 0.9824, 0.8461, 0.8336], ["O", 0.3934, 0.8125, 0.7071], ["Zr", 0.8018, 0.9312, 0.876], ["O", 0.1276, 0.4091, 0.8895], ["O", 0.2251, 0.8748, 0.7284], ["O", 0.0152, 0.5057, 0.9596], ["Zr", 0.31, 0.3964, 0.8809], ["O", 0.7154, 0.3246, 0.6608], ["O", 0.3061, 0.6765, 0.9588], ["Ti", 0.6138, 0.6186, 0.865], ["O", 0.8029, 0.6474, 0.9566], ["O", 0.1782, 0.3144, 0.6594], ["N", 0.8023, 0.6166, 0.6677], ["N", 0.8248, 0.3944, 0.8508], ["Zr", 0.4395, 0.7918, 0.8717], ["N", 0.8467, 0.4396, 0.781], ["O", 0.5729, 0.0996, 0.7182], ["Zr", 0.0464, 0.349, 0.6847], ["N", 0.5349, 0.8927, 0.7836], ["O", 0.2216, 0.1859, 0.7859], ["Zr", 0.3247, 0.2976, 0.6876]]}, "definitions": "The barrier for holes is the channel's valence edge less the insulator's, and that for electrons is the insulator's conduction edge less the channel's. By our own rule, the glass's valence edge passes over one filled level for every 20 anions, which in oxides usually puts it 0.2 to 0.7 eV under the highest, and with nitrogen can put it further. Its conduction edge passes over up to as many empty levels that are spread over fewer than ten atoms.", "run_times": ["r²SCAN and HSE06 on the channel's crystal (4 atoms): 11 s on 16 vCPUs (Intel Xeon).", "melt, quench and vibrations of the glass with PET-MAD, 6 runs (104 atoms): 777 to 2,066 s each on 4 vCPUs (AMD EPYC, Intel Xeon).", "r²SCAN relaxation of the glass in the DFT code, 6 runs (104 atoms): 247 to 752 s each on 16 vCPUs (AMD EPYC, Intel Xeon).", "levels of the glass in the DFT code, once with HSE06 and twice with dielectric-dependent PBE0, 6 runs (104 atoms): 214 to 901 s each on 16 vCPUs (AMD EPYC, Intel Xeon).", "melt and quench of the insulator on the channel with PET-MAD, 10 runs (285 atoms): 660 to 2,384 s each on 16 vCPUs (AMD EPYC, Intel Xeon).", "r²SCAN relaxation of the stack in the DFT code, 10 runs (375 atoms): 342 to 733 s each on 16 vCPUs (AMD EPYC, Intel Xeon)."]}